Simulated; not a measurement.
{"formula": "Rb2SrPbF6", "space_group": "Fm-3m", "property": "refractive index and optical absorption", "method": {"name": "r²SCAN with spin–orbit coupling, by independent particles, with the shift that would give HSE06's gap without the coupling, and without excitons, local fields or phonons", "program": "dft", "known_error": "In our tests it missed 15 measured gaps of compounds of Tl, Pb or Bi by 0.4 eV on average, mostly too low, and eight refractive indices were 4% too high."}, "notes": ["Each transition is smeared by 0.1 eV, which limits how well an onset is placed.", "In our tests on five halides of Tl or Pb, HSE06's gap with the coupling was 0.4 to 1.0 eV narrower than the measured one.", "The remaining notes are on the crystal's structure and ground state.", "Without spin–orbit coupling, the gap in r²SCAN of a halide of Tl or Pb is typically about 10% too narrow.", "With spin–orbit coupling a gap in r²SCAN is usually too narrow, so it needn't be nearer the real one than the gap without."], "values": {"refractive_index_at_long_wavelengths": 1.52, "electronic_permittivity": 2.31, "refractive_index_at_589_nm": 1.54, "abbe_number": 41, "onset_of_direct_absorption_at_1_per_μm_eV": 5.56, "onset_above_band_gap_eV": 0.01, "onset_of_direct_absorption_at_10_per_μm_eV": 5.62, "direct_absorption_at_589_nm_per_μm": 0, "efficiency_of_an_ideal_solar_cell_0.5_μm_thick_by_direct_absorption_percent": 0.0}, "structure": {"cell": {"a": 9.526}, "sites": [["Rb", "8c", 0.25, 0.25, 0.25], ["Sr", "4a", 0, 0, 0], ["Pb", "4b", 0.5, 0.5, 0.5], ["F", "24e", 0.2477, 0, 0]], "relaxed_in": "r²SCAN", "starting_structure": "a calculated one from the Alexandria database"}, "ground_state": {"method": "r²SCAN", "program": "dft", "energy_above_hull_meV_per_atom": 79, "magnetic_order": "none"}, "notes_on_the_results": {"notes": ["Every transition is moved up by 0.81 eV, which without the coupling would make the least direct gap 5.99 eV, as in HSE06. The coupling narrows r²SCAN's least direct gap by 0.43 eV, to 4.74 eV, which the shift makes 5.56 eV. It narrows r²SCAN's band gap by 0.31 eV, and the same change turns the 5.86 eV in HSE06 into 5.55 eV.", "Up to 13 eV, the mean ε₂, smoothed by 0.1 eV, has 6 peaks, of which the lowest in energy and the most prominent are 2.2 at 5.9 eV, 1.4 at 7.3 eV, 1.9 at 8.1 eV and 1.9 at 9.6 eV.", "Without the coupling, by the same functional and shift, absorption would reach 1 per μm at 5.99 eV, which is 0.13 eV above its band gap of 5.86 eV; the index at 589 nm would be 1.53; the Abbe number would be 45.5; a film's efficiency would be 0.0%."]}, "run_times": {"this_property": ["r²SCAN single point (10 atoms, 4×4×4 k-mesh): 7 s on 4 vCPUs (Intel Xeon).", "HSE06 single point with band energies (10 atoms, 3×3×3 k-mesh, bands at 4 k-points): 16 s on 16 vCPUs (Intel Xeon).", "r²SCAN+SOC single point with band energies (10 atoms, 4×4×4 k-mesh, with a search for the band edges over many further k-points): 8 s on 16 vCPUs (Intel Xeon).", "r²SCAN+SOC single point with independent-particle optics (10 atoms, 4×4×4 k-mesh, 24×24×24 k-mesh for the optics, 178 bands): 4.7 min on 16 vCPUs (Intel Xeon).", "r²SCAN single point with independent-particle optics (10 atoms, 4×4×4 k-mesh, 24×24×24 k-mesh for the optics, 89 bands): 42 s on 16 vCPUs (Intel Xeon).", "r²SCAN single point with independent-particle optics (10 atoms, 5×5×5 k-mesh, 89 bands, k·p interpolation between the k-points): 28 s on 4 vCPUs (Intel Xeon).", "Together these used 94 vCPU-minutes."]}}